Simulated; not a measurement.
{"formula": "Hf3Zr3ZnSb2", "space_group": "P-62m", "property": "optical response and colour of a metal", "method": {"name": "r²SCAN", "program": "dft", "known_error": "In our tests on 21 metals, its reflectance near 633 nm missed the measured one by 4 percentage points in the median, but by 19 to 28 in copper, TiN and AuAl₂, and in an earlier test by 38 in VN."}, "notes": ["The spectrum is that of independent particles, without local fields or spin–orbit coupling. The free electrons' damping isn't calculated, but taken as 0.1 eV. The transitions between bands are smeared by 0.1 eV, and their lifetimes, which would smooth peaks and dips, are left out.", "A reflectance is a flat surface's at normal incidence, and the colour is that of its mirror reflection in daylight. They and ε are means over polarisations. The film is free-standing and has that mean ε, and the sunlight is AM1.5G. The sphere is far smaller than the wavelength, and a value for a range is a mean over photon energy.", "The lowest plasmon is taken as the first energy at which ε₁ rises through zero with an ε₂ under 2, or under 5 if that zero is sharp. The strongest peak of energy loss can lie far higher. Over 8 eV ε₁ often grazes zero, so the plasmon can be many eV wide, and another zero could have counted. Its energy hasn't been tested against measurement."], "structure": {"cell": {"a": 7.617, "c": 3.842}, "sites": [["Hf", "3f", 0.2408, 0, 0], ["Zr", "3g", 0.5963, 0, 0.5], ["Zn", "1b", 0, 0, 0.5], ["Sb", "2c", "1/3", "2/3", 0]], "relaxed_in": "r²SCAN", "starting_structure": "a calculated one from the Open Quantum Materials Database"}, "values": {"unscreened_plasma_energy_of_free_electrons_eV": 2.66, "least_unscreened_plasma_energy_over_polarisations_eV": 1.58, "polarisation_of_plasmon_and_onset": "along c", "lowest_plasmon_eV": 17.36, "interband_onset_eV": null, "reflectance_percent": {"450 nm": 46, "550 nm": 50, "633 nm": 50, "650 nm": 51}, "permittivity_at_633_nm": {"ε1": 3.8, "ε2": 19}, "interband_ε2": {"0.5 eV": 34, "0.75 eV": 29, "1 eV": 24, "1.25 eV": 25, "1.5 eV": 27, "2 eV": 19, "3 eV": 13, "5 eV": 8.6}, "colour_CIELAB": {"L*": 76, "a*": -3, "b*": 3, "C*": 4}, "sunlight_absorbed_by_an_opaque_piece_percent": 48, "daylight_through_a_10_nm_film_percent": 23, "width_of_hyperbolic_range_eV": 0.0, "absorption_of_a_small_sphere_in_water_um2_per_um3": {"400 to 700 nm": 15, "700 to 1350 nm": 4.4}, "mean_interband_ε2_from_800_to_2500_nm": 27}, "ground_state": {"method": "r²SCAN", "program": "dft", "energy_above_hull_meV_per_atom": 0, "magnetic_order": "none"}, "notes_on_the_results": {"notes": ["The free electrons' plasma energy is 2.66 eV (1.6 across c and 4.0 along c). The plasmon is given for light polarised along c, where the crystal conducts best. That polarisation's ε₁ first rises through zero at 0.82 eV, but with an ε₂ of 19 that is too damped to count as a plasmon. The lowest zero that is sharp, or has little loss, is the plasmon at 17.36 eV.", "Up to 8 eV, the mean ε₂ of the transitions between bands has local peaks of 14 at 4.2 eV and 8.9 at 6.6 eV. For light polarised along c, the ε₂ of the transitions between bands is already over 1 at 0.3 eV, the lowest energy that is looked at, so no onset is given. A clear window, in which it stays under 1 just above the plasmon, is looked for only where the plasmon lies under 5 eV.", "At 633 nm, depending on the polarisation, it reflects 49% across c and 53% along c, a contrast of 4 points.", "Between 0.5 and 5 eV, a small sphere of it in water absorbs with its most prominent peak at 3.84 eV, where its cross-section for each volume is 33 μm² per μm³ and ε is 0.75 + 9.6i for the polarisation that absorbs most. By 5 eV that cross-section has risen further, to 57. The sphere's plasmon needs ε₁ near −3.5 and a small ε₂.", "From 0.3 eV, the lowest energy that is looked at, to 0.81 eV, ε₁ is negative for one polarisation and positive for another, and that is the widest of several such stretches. But to count as hyperbolic it has to be larger in size than ε₂ in both, and no such range is 0.05 eV wide. Within that stretch it comes nearest at 0.52 eV, where ε is 17 + 46i across c and −26 + 23i along c."]}, "run_times": {"this_property": ["r²SCAN single point with independent-particle optics (9 atoms, 396 k-points, 165 bands, k·p interpolation between the k-points): 2.3 min on 4 vCPUs (AMD EPYC)."]}}